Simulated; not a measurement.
{"material": "amorphous SiO₂/largely crystalline HfO₂ with an oxide layer of 50% Ca and 50% Sc", "family": "dipole layers between amorphous silica and largely crystalline hafnia", "design": {"dopant": "Sc", "codopant": "Ca", "share": 50}, "added_cations_1e14_per_cm2": {"Ca": 3.63, "Sc": 3.63}, "method": "Learned potentials made this structure. NEP89 quenched the two films, and PET-MAD relaxed them, and then, with every mass set to 25 u, melted the middle of the stack at 5000 K, held it at 3200 K for 4.5 ps, cooled it to 1400 K in 9 ps and then to 100 K, and relaxed it. r²SCAN at 500 eV (PAW, Γ point, dipole correction) then relaxed it for up to 12 steps, towards 0.12 eV/Å. Atoms tagged 0 stayed where the potentials put them, and those tagged 2 moved as one body. The undoped stacks' and crystalline oxides' values were calculated beforehand in the DFT code, with the same PAW files. A threshold shift is the vacuum step of a blank, which is the same stack with a layer of HfO₂, less this stack's.", "check_against_measurements": "This method missed its check: for six elements, differences between mean shifts were 0.32 V off, where 0.25 was allowed and predicting no change gives 0.44. That supports a large change's direction, and not its size. The other quantities are unchecked. No measured shift was compared for Ca. Measured with Sc alone, in other stacks: −0.05 V for a whole film of its oxide, with fixed charge taken out (Adachi et al., ECS Transactions 11(4), 157, 2007).", "limits": "There is no silicon channel, gate metal or fixed charge, and the layer was put at the interface by hand. The potentials have no explicit long-range electrostatics. PET-MAD's energies favour large dipoles more than r²SCAN's do, so it probably exaggerates differences between layers. The slab's free faces can set its gap. The melt's height is fixed by an assumed volume for each oxide, which the added thickness mostly repeats.", "note": "This is one small glass. Its step scatters from glass to glass by 0.6 to 1.2 V, depending on the layer, so only the mean of many is a prediction. A state's shares are as the DFT code divides it among the atoms, and another division would give other shares.", "zero_of_the_shifts": "The blank only adds HfO₂ to HfO₂, which should shift nothing, yet its vacuum step lies 0.26 ± 0.05 V from that of the stack with no layer, for an unknown cause. So the zero of these shifts is unsure by about that much, and those from the blank were mostly more negative than the measured ones.", "threshold_shift_of_all_cells_V": {"mean": -0.496, "standard_error": 0.076, "cells": 128, "mean_from_the_stack_with_no_layer": -0.231}, "r2SCAN": {"vacuum_step_hafnia_less_silica_eV": -0.97, "slab_gap_eV": 4.248, "highest_filled_state_shares": {"O": 0.95, "Si": 0.01, "Hf": 0.03, "Ca": 0.01, "Sc": 0.01}, "lowest_empty_state_shares": {"O": 0.39, "Si": 0.0, "Hf": 0.6, "Ca": 0.0, "Sc": 0.0}, "threshold_shift_V": -0.871, "largest_force_left_eV_per_angstrom": 1.086, "dopants": {"Ca": {"effective_coordination_number": 5.31, "oxygen_bond_angstrom": 2.387, "share_of_its_oxygens_on_Si": 0.5, "share_of_its_oxygens_on_Hf": 0.5}, "Sc": {"effective_coordination_number": 4.14, "oxygen_bond_angstrom": 2.015, "share_of_its_oxygens_on_Si": 0.61, "share_of_its_oxygens_on_Hf": 0.39}}, "Si_O_Si_bridges": 41, "oxygens_on_one_Si": 14, "O_O_bonds": 0}, "structure_from_the_learned_potentials": {"cell_angstrom": [10.5, 10.5, 29.0], "elements": "O Si O Si O O Si Si O Si O Si O O O O Si O O O O Si Si O O O Si O O O O O Si O O O O Si O O O O Si O O Si Si Si O O O Si O O Si O O O O O O Si Si O O O O O Si Si Si Si O Hf O O Hf O O O Hf Hf O O O Hf O Hf O Hf O O Hf O O O O Hf O O O O O Hf Hf O O Hf Hf O O Hf Hf O Hf O O Hf O O O O O O O O Hf O Hf O Hf O O O O O O Hf O O O Hf Hf Hf O O O Ca O Sc Ca O O O O Ca O Sc Sc O Sc Ca", "tags": "001110000111110001010111100110010101011101101011111100110110000000000011112222222112121111212222121111112121222222222121111222211122121211112111111111111111111111", "positions_angstrom": [[10.264, 2.8, 5.516], [2.263, 7.018, 7.061], [4.17, 4.224, 10.603], [7.412, 0.558, 12.374], [3.92, 7.636, 10.763], [3.798, 2.827, 8.306], [10.419, 5.594, 7.556], [8.931, 3.667, 6.025], [3.517, 6.931, 6.058], [5.239, 6.939, 16.876], [2.902, 2.004, 10.793], [4.06, 2.766, 9.902], [7.138, 5.936, 12.646], [4.718, 10.055, 10.768], [2.628, 7.058, 8.641], [5.298, 7.05, 7.882], [6.586, 6.3, 8.474], [8.708, 1.561, 12.352], [7.691, 7.498, 8.539], [8.766, 6.772, 10.753], [1.378, 5.684, 6.878], [9.878, 1.697, 11.256], [4.931, 8.603, 11.507], [9.174, 2.343, 9.949], [0.225, 0.336, 10.964], [4.754, 1.205, 6.364], [3.985, 2.627, 6.701], [7.205, 0.178, 10.768], [2.359, 1.335, 13.32], [5.816, 10.239, 8.335], [1.142, 0.468, 6.147], [7.863, 4.454, 16.528], [9.658, 3.0, 8.586], [4.62, 8.952, 13.052], [2.437, 2.69, 6.153], [4.183, 5.751, 12.892], [10.167, 6.987, 8.333], [7.206, 6.596, 11.221], [5.435, 1.906, 9.964], [7.922, 9.954, 13.47], [7.506, 3.908, 5.239], [1.367, 8.408, 10.619], [5.847, 0.343, 9.878], [3.308, 9.922, 7.457], [0.496, 2.679, 11.842], [5.055, 7.336, 6.294], [0.432, 9.58, 9.98], [9.054, 7.556, 9.364], [6.475, 5.77, 10.0], [6.023, 1.141, 12.972], [9.434, 9.059, 9.725], [3.309, 4.991, 11.786], [1.452, 8.335, 6.553], [1.031, 9.946, 8.553], [2.458, 7.263, 10.23], [2.57, 3.85, 12.677], [5.306, 8.948, 6.071], [2.163, 5.882, 11.024], [6.433, 8.045, 11.313], [5.923, 6.235, 5.429], [10.247, 4.506, 8.739], [1.723, 9.815, 7.131], [6.281, 4.722, 6.0], [6.855, 5.044, 7.489], [4.933, 3.802, 6.072], [8.547, 2.899, 7.408], [9.44, 5.187, 6.335], [0.447, 2.175, 8.001], [0.943, 2.064, 6.432], [4.836, 10.209, 7.029], [2.052, 2.412, 12.159], [8.149, 3.761, 15.039], [9.168, 7.894, 17.735], [0.452, 8.944, 17.29], [0.65, 6.351, 23.698], [0.644, 8.793, 23.759], [9.399, 2.405, 23.336], [2.395, 6.4, 21.739], [4.145, 6.35, 23.696], [2.396, 1.153, 21.755], [2.395, 7.646, 23.328], [4.081, 3.868, 18.191], [6.007, 2.916, 18.062], [9.396, 9.125, 21.946], [7.698, 2.429, 19.904], [5.898, 2.405, 23.337], [4.057, 10.421, 20.059], [5.914, 1.442, 19.643], [0.89, 7.762, 19.146], [2.451, 6.524, 19.691], [5.893, 6.404, 21.738], [5.441, 5.648, 17.871], [0.648, 4.988, 22.221], [2.396, 3.871, 21.94], [7.647, 8.793, 23.761], [0.647, 3.55, 23.756], [7.624, 10.462, 20.028], [9.396, 7.649, 23.329], [4.096, 2.418, 19.692], [7.679, 7.771, 19.77], [4.219, 5.242, 20.099], [8.484, 2.182, 15.262], [5.781, 0.083, 18.118], [9.549, 6.846, 19.563], [4.146, 10.24, 22.237], [0.72, 2.512, 19.938], [9.399, 6.401, 21.742], [0.695, 3.925, 18.403], [7.648, 10.241, 22.239], [5.898, 3.876, 21.942], [7.648, 1.108, 23.714], [2.397, 2.403, 23.337], [0.646, 10.24, 22.238], [9.4, 3.871, 21.938], [7.65, 4.987, 22.218], [0.65, 1.106, 23.714], [4.144, 8.791, 23.757], [9.518, 1.278, 19.655], [4.148, 1.105, 23.713], [7.648, 9.877, 16.238], [4.107, 7.791, 19.638], [0.638, 4.444, 16.432], [2.266, 2.53, 17.922], [5.898, 9.129, 21.95], [7.65, 3.55, 23.752], [5.897, 1.157, 21.755], [5.896, 7.647, 23.328], [4.332, 0.46, 15.188], [7.727, 9.36, 18.241], [0.69, 0.019, 20.167], [4.146, 4.987, 22.22], [2.395, 9.126, 21.946], [7.422, 5.198, 19.99], [9.397, 1.152, 21.756], [3.754, 7.595, 16.879], [7.645, 6.353, 23.692], [2.377, 10.147, 17.887], [2.298, 1.218, 19.6], [0.707, 5.323, 20.108], [0.692, 7.302, 16.161], [4.146, 3.548, 23.753], [7.832, 3.879, 18.461], [4.178, 9.325, 18.32], [5.941, 6.649, 19.694], [9.478, 5.326, 18.305], [5.861, 6.842, 15.408], [4.035, 3.8, 16.216], [2.209, 1.242, 15.84], [9.2, 4.842, 14.496], [5.821, 5.433, 13.913], [2.401, 5.685, 15.871], [0.328, 10.284, 15.773], [6.021, 8.045, 17.83], [6.648, 3.724, 14.378], [9.488, 2.739, 18.153], [5.722, 2.182, 15.778], [9.512, 10.371, 18.181], [8.973, 0.292, 15.115], [4.187, 0.435, 13.249], [2.468, 5.227, 18.172], [9.73, 5.784, 16.192], [6.205, 9.073, 14.713]]}, "structure_after_r2SCAN": {"cell_angstrom": [10.5, 10.5, 29.0], "elements": "O Si O Si O O Si Si O Si O Si O O O O Si O O O O Si Si O O O Si O O O O O Si O O O O Si O O O O Si O O Si Si Si O O O Si O O Si O O O O O O Si Si O O O O O Si Si Si Si O Hf O O Hf O O O Hf Hf O O O Hf O Hf O Hf O O Hf O O O O Hf O O O O O Hf Hf O O Hf Hf O O Hf Hf O Hf O O Hf O O O O O O O O Hf O Hf O Hf O O O O O O Hf O O O Hf Hf Hf O O O Ca O Sc Ca O O O O Ca O Sc Sc O Sc Ca", "tags": "001110000111110001010111100110010101011101101011111100110110000000000011112222222112121111212222121111112121222222222121111222211122121211112111111111111111111111", "positions_angstrom": [[10.264, 2.8, 5.516], [2.263, 7.018, 7.061], [4.222, 4.199, 10.588], [7.635, 0.375, 12.246], [4.067, 7.536, 10.649], [3.798, 2.827, 8.306], [10.419, 5.594, 7.556], [8.931, 3.667, 6.025], [3.517, 6.931, 6.058], [5.549, 6.717, 16.487], [2.88, 1.993, 10.654], [4.09, 2.748, 9.88], [7.178, 5.911, 12.669], [4.813, 9.989, 10.813], [2.628, 7.058, 8.641], [5.298, 7.05, 7.882], [6.586, 6.3, 8.474], [8.746, 1.573, 12.284], [7.691, 7.498, 8.539], [8.817, 6.631, 10.705], [1.378, 5.684, 6.878], [9.96, 1.705, 11.242], [5.062, 8.48, 11.438], [9.221, 2.362, 9.962], [0.277, 0.332, 10.932], [4.754, 1.205, 6.364], [3.985, 2.627, 6.701], [7.291, 0.167, 10.64], [2.559, 1.164, 13.136], [5.816, 10.239, 8.335], [1.142, 0.468, 6.147], [8.226, 4.203, 15.969], [9.658, 3.0, 8.586], [4.796, 8.654, 13.016], [2.437, 2.69, 6.153], [4.267, 5.603, 12.935], [10.167, 6.987, 8.333], [7.265, 6.467, 11.207], [5.453, 1.88, 9.992], [8.46, 9.696, 13.005], [7.506, 3.908, 5.239], [1.504, 8.432, 10.641], [5.877, 0.325, 9.872], [3.308, 9.922, 7.457], [0.587, 2.628, 11.887], [5.055, 7.336, 6.294], [0.49, 9.544, 9.999], [9.061, 7.523, 9.372], [6.486, 5.708, 9.979], [6.283, 0.668, 13.09], [9.497, 8.982, 9.82], [3.369, 4.93, 11.793], [1.452, 8.335, 6.553], [1.031, 9.946, 8.553], [2.537, 7.238, 10.234], [2.675, 3.739, 12.651], [5.306, 8.948, 6.071], [2.232, 5.881, 11.081], [6.601, 7.996, 11.233], [5.923, 6.235, 5.429], [10.247, 4.506, 8.739], [1.723, 9.815, 7.131], [6.281, 4.722, 6.0], [6.855, 5.044, 7.489], [4.933, 3.802, 6.072], [8.547, 2.899, 7.408], [9.44, 5.187, 6.335], [0.447, 2.175, 8.001], [0.943, 2.064, 6.432], [4.836, 10.209, 7.029], [2.156, 2.31, 12.091], [8.414, 3.335, 14.551], [9.562, 7.698, 17.32], [0.834, 8.587, 16.775], [1.033, 6.094, 23.166], [1.028, 8.535, 23.228], [9.782, 2.147, 22.805], [2.778, 6.143, 21.208], [4.528, 6.092, 23.165], [2.78, 0.895, 21.224], [2.779, 7.389, 22.797], [4.476, 3.672, 17.698], [6.378, 2.719, 17.544], [9.779, 8.868, 21.415], [8.079, 2.22, 19.372], [6.282, 2.147, 22.805], [4.482, 10.198, 19.52], [6.301, 1.224, 19.114], [1.268, 7.488, 18.635], [2.854, 6.303, 19.162], [6.276, 6.147, 21.207], [5.815, 5.439, 17.474], [1.032, 4.73, 21.69], [2.78, 3.613, 21.408], [8.03, 8.536, 23.23], [1.03, 3.292, 23.224], [8.001, 10.233, 19.505], [9.779, 7.391, 22.798], [4.49, 2.199, 19.182], [8.053, 7.558, 19.279], [4.569, 4.976, 19.575], [8.645, 1.783, 15.018], [6.176, -0.084, 17.535], [9.905, 6.554, 19.035], [4.53, 9.982, 21.706], [1.119, 2.262, 19.387], [9.782, 6.143, 21.211], [1.102, 3.704, 17.894], [8.031, 9.983, 21.708], [6.281, 3.618, 21.41], [8.031, 0.85, 23.183], [2.78, 2.145, 22.806], [1.03, 9.982, 21.706], [9.784, 3.613, 21.406], [8.033, 4.73, 21.687], [1.033, 0.848, 23.182], [4.528, 8.534, 23.226], [9.875, 1.033, 19.102], [4.531, 0.848, 23.181], [7.94, 9.294, 15.659], [4.468, 7.585, 19.124], [1.098, 4.044, 15.87], [2.716, 2.352, 17.429], [6.281, 8.872, 21.418], [8.033, 3.292, 23.22], [6.28, 0.899, 21.224], [6.279, 7.39, 22.797], [4.366, 0.363, 15.15], [8.087, 9.099, 17.724], [1.028, -0.225, 19.626], [4.53, 4.729, 21.689], [2.779, 8.868, 21.415], [7.886, 5.008, 19.454], [9.781, 0.894, 21.225], [4.072, 7.388, 16.443], [8.028, 6.095, 23.161], [2.685, 9.916, 17.466], [2.687, 0.966, 19.084], [1.084, 5.068, 19.576], [0.991, 6.951, 15.657], [4.529, 3.29, 23.222], [8.222, 3.661, 17.924], [4.54, 9.157, 17.754], [6.326, 6.474, 19.215], [9.895, 5.09, 17.692], [6.22, 6.476, 15.091], [4.575, 3.882, 15.638], [2.278, 1.153, 15.505], [9.572, 4.248, 13.927], [5.89, 4.912, 13.929], [2.792, 5.504, 15.263], [0.681, 9.925, 15.277], [6.347, 7.841, 17.392], [6.914, 3.293, 13.926], [9.886, 2.533, 17.648], [6.221, 1.569, 15.427], [9.778, 10.232, 17.528], [9.294, -0.086, 14.817], [4.355, 0.114, 13.278], [2.854, 5.021, 17.62], [10.133, 5.29, 15.55], [7.015, 8.134, 13.824]]}, "run_times": ["melt and quench of 2 cells with the learned potential PET-MAD, 64 runs (162 atoms): 2,606 to 8,072 s each on 4 vCPUs (AMD EPYC, Intel Xeon).", "r²SCAN relaxation, 128 runs (162 atoms): 84 to 991 s each on 16 vCPUs (AMD EPYC, Intel Xeon).", "HSE06 single point, 4 runs (162 atoms): 425 to 813 s each on 16 vCPUs (AMD EPYC, Intel Xeon)."]}